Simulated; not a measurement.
{"formula": "Y3ZnTe2", "space_group": "Immm", "property": "plasma frequency and Fermi velocity", "method": {"name": "r²SCAN+rVV10", "program": "The DFT code and BoltzTraP2 26.3.1", "known_error": "In our tests on 28 metals, its plasma frequencies missed the measured ones by 13% in the median and were mostly too high, most of all in the magnets Fe and FeSn, at 1.7 and 2.6 times the measured."}, "notes": ["BoltzTraP2 interpolated the bands from 560 irreducible k-points. The sums over the Fermi surface are at 300 K, without spin–orbit coupling. The plasma frequency is Drude's, unscreened. All electrons are taken to have one mean free path λ, which isn't calculated. Correlations that make electrons heavier are left out."], "values": {"plasma_frequency_eV": 2.9, "rms_fermi_velocity_1e5_m_per_s": 4.36, "resistivity_times_mean_free_path_1e-16_ohm_m2": 26.4, "lowest_plasma_frequency_eV": 2.53, "highest_plasma_frequency_eV": 3.35, "resistivity_times_mean_free_path_along_best_axis_1e-16_ohm_m2": 19.9, "resistivity_times_mean_free_path_along_worst_axis_1e-16_ohm_m2": 32.1}, "structure": {"cell": {"a": 4.146, "b": 6.071, "c": 13.224}, "sites": [["Y", "2a", 0, 0, 0], ["Y", "4i", 0, 0, 0.347], ["Zn", "2d", 0.5, 0, 0.5], ["Te", "4j", 0.5, 0, 0.173]], "relaxed_in": "r²SCAN+rVV10", "starting_structure": "a calculated one from the Alexandria database"}, "ground_state": {"method": "r²SCAN+rVV10", "program": "dft", "energy_above_hull_meV_per_atom": 52, "magnetic_order": "none"}, "notes_on_the_results": {"notes": ["The plasma frequency is 3.35 eV along a, 2.76 along c and 2.53 along b, with a root mean square of 2.90. On their own k-mesh, these sums have 0.47 states per eV and atom at the Fermi level.", "The resistivity times λ is 19.9 × 10⁻¹⁶ Ω m² along a, 31.0 along b and 32.1 along c, with a harmonic mean of 26.4."]}, "run_times": {"this_property": ["r²SCAN+rVV10 single point with band energies, 5 runs (6 atoms, 320 k-points): from 7 s (bands at 93 k-points) to 14 s (bands at 320 k-points) on 16 vCPUs (AMD EPYC), summing to 55 s.", "BoltzTraP2, band interpolation and Boltzmann transport, 3 runs (6 atoms, 5 bands): from 3 s (221 irreducible k-points) to 4 s (93 irreducible k-points) on 4 vCPUs (AMD EPYC), summing to 10 s.", "Together these used 15 vCPU-minutes."]}}